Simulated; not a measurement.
{"formula": "Cs2HgSn3S8", "space_group": "P2_12_12_1", "property": "relaxed structure and ground state", "method": {"name": "vdW-DF-cx", "program": "VASP 6.6.1", "in_general": "The crystal is relaxed with density functional theory in VASP, a plane-wave PAW code, using vdW-DF-cx, a nonlocal van der Waals functional, with spin. DFT starts from a learned potential's guess (PET-MAD or PET-OMat) where that lies near the starting structure, and from the starting structure too where the guess goes far. A few collinear magnetic orders are tried wherever a moment survives, and the relaxation keeps the starting symmetry unless such an order lowers it. All this is at 0 K, for perfectly ordered crystals, without zero-point energy, spin–orbit coupling or a Hubbard U. VASP gives the energies, forces and stresses, and our own optimiser moves the atoms and the cell, with the stress corrected for the finite cutoff."}, "structure": {"cell": {"a": 7.647, "b": 12.132, "c": 17.959}, "sites": [["Cs", "4a", 0.2333, 0.1853, 0.1615], ["Cs", "4a", 0.248, 0.1279, 0.5506], ["Hg", "4a", 0.0229, 0.9966, 0.3494], ["Sn", "4a", 0.013, 0.4787, 0.6525], ["Sn", "4a", 0.2306, 0.4216, 0.9841], ["Sn", "4a", 0.2377, 0.4493, 0.3215], ["S", "4a", 0.0096, 0.1031, 0.7388], ["S", "4a", -0.0005, 0.6166, 0.5513], ["S", "4a", 0.0268, 0.8813, 0.2282], ["S", "4a", 0.0371, 0.8663, 0.4609], ["S", "4a", 0.2328, 0.8594, 0.8538], ["S", "4a", 0.2325, 0.6309, 0.1611], ["S", "4a", 0.2351, 0.6177, 0.9508], ["S", "4a", 0.2449, 0.6453, 0.3563]], "relaxed_in": "vdW-DF-cx", "starting_structure": "a measured one from the Crystallography Open Database", "before_relaxation": {"space_group": "P2_12_12_1", "cell": {"a": 7.667, "b": 12.341, "c": 17.901}, "sites": [["Cs", "4a", 0.2379, 0.1837, 0.1593], ["Cs", "4a", 0.2458, 0.1368, 0.5541], ["Hg", "4a", 0.0301, 0.9951, 0.3503], ["Sn", "4a", 0.0148, 0.4811, 0.6516], ["Sn", "4a", 0.231, 0.4269, 0.9842], ["Sn", "4a", 0.2344, 0.4534, 0.3196], ["S", "4a", 0.0041, 0.0988, 0.7388], ["S", "4a", 0.0041, 0.6121, 0.5509], ["S", "4a", 0.0246, 0.8854, 0.2294], ["S", "4a", 0.0326, 0.871, 0.4628], ["S", "4a", 0.2288, 0.8666, 0.854], ["S", "4a", 0.231, 0.6222, 0.1593], ["S", "4a", 0.2383, 0.6161, 0.9473], ["S", "4a", 0.2402, 0.6425, 0.3586]]}}, "values": {"volume_Å3_per_atom": 29.75, "density_g_per_cm3": 4.3, "formation_energy_eV_per_atom": -0.649, "band_gap_eV": 1.51, "least_direct_gap_eV": 1.51, "magnetic_order": "none"}, "measured": ["Measured at an unlisted temperature: a = 7.667 Å, b = 12.341 Å and c = 17.901 Å (Morris et al., Chemistry of Materials, 2013; COD 4001814). The relaxed volume is 1.6% smaller. In the measured cell, the relaxed fractional coordinates put every atom within 0.13 Å of its measured place."], "notes_on_the_results": {"notes": ["Relaxed Cs₂HgSn₃S₈: space group P2_12_12_1, 56 atoms in the primitive cell, 29.75 Å³ per atom, 4.30 g/cm³", "Neighbours: Cs1 has 11 S at 3.51 to 4.30 Å, 2 Hg at 4.26 and 4.38 Å, 2 Sn at 4.28 and 4.30 Å and 1 Cs at 4.29 Å [1 more S at 4.82 Å]. Cs2 has 9 S at 3.54 to 3.98 Å. Hg has 4 S (2 at 2.55, 1 at 2.56 and 1 at 2.59 Å) [HgS₄ tetrahedron, angles 97 to 119°]. Sn1, Sn2 and Sn3 have 4 S at 2.36 to 2.47 Å [SnS₄ tetrahedron, angles 94 to 118°]. S1, S2 and S7 have 2 Sn at 2.43 to 2.47 Å (85 to 102° apart) and 3 Cs at 3.57 to 4.30 Å. S3 has 1 Sn at 2.36 Å, 1 Hg at 2.59 Å (Sn–S–Hg 97°) and 3 Cs (1 at 3.63, 1 at 3.68 and 1 at 4.19 Å). S4 has 1 Sn at 2.37 Å, 1 Hg at 2.55 Å (Sn–S–Hg 97°) and 3 Cs (1 at 3.73, 1 at 3.91 and 1 at 4.06 Å). S5 has 1 Sn at 2.37 Å, 1 Hg at 2.56 Å (Sn–S–Hg 99°) and 2 Cs at 3.51 and 3.54 Å. S6 has 1 Sn at 2.36 Å, 1 Hg at 2.55 Å (Sn–S–Hg 105°) and 1 Cs at 3.54 Å. S8 has 2 Sn at 2.44 and 2.46 Å (85° apart) and 2 Cs at 3.70 and 4.03 Å. The shortest Sn–Sn distance is 3.32 Å and Hg–Sn 3.68 Å.", "Formation energy: −0.649 eV per atom, from bcc Cs (space group Im-3m), β-Hg (space group I4/mmm; vdW-DF-cx puts this form 13 meV per atom lower than α-Hg), white Sn (space group I4_1/amd; vdW-DF-cx puts this form 56 meV per atom lower than grey Sn) and orthorhombic S₈ (space group Fddd).", "Magnetism: no moments survive from a start with parallel spins.", "Band gap (vdW-DF-cx): 1.51 eV, direct, at Γ."]}, "run_times": {"this_calculation": ["The learned potential PET-MAD, first guess at the structure, which DFT may not use (56 atoms): 11 s on 4 vCPUs (Intel Xeon).", "VASP, vdW-DF-cx single point, 2 runs (56 atoms): 17 min (4 k-points, spin-polarised, light settings) and 18 min (12 k-points) on 32 vCPUs (AMD EPYC).", "The learned potential PET-OMat, finite-difference Hessian to precondition DFT's relaxation (56 atoms): 14 s on 4 vCPUs (Intel Xeon).", "VASP, vdW-DF-cx relaxation (56 atoms, 4 k-points, 7 steps): 62 min on 32 vCPUs (AMD EPYC).", "VASP, vdW-DF-cx single point with band energies (56 atoms, 8 k-points, bands at 39 k-points): 92 min on 32 vCPUs (Intel Xeon).", "Together these used 100 vCPU-hours."]}}